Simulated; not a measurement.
{"formula": "CsFe(SO4)2", "space_group": "P-3m1", "property": "effective masses", "method": {"name": "r²SCAN+U without spin–orbit coupling or phonons, as the bare bands' conductivity masses, averaged over each edge's carriers at 300 K", "program": "The DFT code and BoltzTraP2 26.3.1"}, "notes": ["A carrier's mass is the harmonic mean over directions.", "The distance to the next band is the least at one k-point, among the states within 0.1 eV of the edge.", "The masses are averaged over magnetic domains.", "The moments are held in their order, which a real crystal may have lost at 300 K. Another order, even of nearly the same energy, can halve or double a heavy mass.", "Values are capped at 50 mₑ. A heavier mass is only rough, and the interpolation's noise can make it far too light.", "These masses can depend strongly on the U, and with the same U two codes differed by a quarter in one of our tests. Real carriers in such a crystal may hop as small polarons, which are left out.", "The remaining notes are on the crystal's structure and ground state.", "In our tests on oxides, the gap in r²SCAN with a U missed measured ones by 0.5 eV on average, and was about as often too wide as too narrow.", "r²SCAN+U can choose the wrong magnetic order, or give one to a crystal that really has none."], "caution": "Some of these results are doubtful; see the notes after them.", "structure": {"cell": {"a": 5.165, "c": 8.5}, "sites": [["Cs", "1a", 0, 0, 0], ["Fe", "1b", 0, 0, 0.5], ["S", "2d", "1/3", "2/3", 0.3003], ["O", "2d", "1/3", "2/3", 0.1296], ["O", "6i", 0.1775, 0.8225, 0.3588]], "relaxed_in": "r²SCAN+U (U = 2.5 eV on Fe)", "starting_structure": "a calculated one from the Materials Cloud three-dimensional crystals database, as copied in the data set Massive Atomic Diversity"}, "values": {"electron_mass_mₑ": 3.7, "electron_masses_by_direction_mₑ": {"in the ab plane": 2.5, "along c": "over 50"}, "electron_density_of_states_mass_mₑ": 7.9, "effective_density_of_conduction_states_at_300_K_per_cm3": 5.6e+20, "distance_to_the_next_conduction_band_of_its_spin_eV": 0.1, "hole_mass_mₑ": 6.5, "hole_masses_by_direction_mₑ": {"in the ab plane": 5.1, "along c": 14}, "hole_density_of_states_mass_mₑ": 12, "effective_density_of_valence_states_at_300_K_per_cm3": 1e+21, "distance_to_the_next_valence_band_of_its_spin_eV": 0.0}, "ground_state": {"method": "r²SCAN+U", "program": "dft", "energy_above_hull_meV_per_atom": 28, "magnetic_order": "antiferromagnetic"}, "notes_on_the_results": {"notes": ["Electrons: 2.45 mₑ in the ab plane and 1200 along c, with a harmonic mean of 3.67. Their density-of-states mass, with all bands and valleys, is 7.91 mₑ. At the edge's own wavevector, the next band of its spin lies 0.15 eV higher. Among the states within 0.1 eV of the edge, that vertical distance falls to about 0.10 eV.", "The magnetic cell is twice as large as the crystal's primitive cell. That folds the bands, so the next band can be the same one, brought from another wavevector.", "The remaining notes are on the crystal's structure and ground state.", "The crystal lies 28 meV per atom above another structure of this formula, one from the Materials Project in space group P-3.", "A non-collinear magnetic order, of which none was calculated, is likely to be lower."], "on_the_method": {"known_error": "We have no test on magnets or on bands as narrow as its electrons' and holes', whose masses depend strongly on the functional and the U, and whose real carriers often hop as small polarons."}}, "run_times": {"this_property": ["r²SCAN+U single point with band energies, 5 runs (24 atoms, 144 k-points, spin-polarised): from 38 s (bands at 46 k-points) to 1.7 min (bands at 320 k-points) on 16 vCPUs (AMD EPYC), summing to 7.2 min.", "BoltzTraP2, band interpolation and Boltzmann transport (24 atoms, 24 bands, 551 irreducible k-points): 9 s on 4 vCPUs (AMD EPYC).", "Together these used 1.9 vCPU-hours."]}}